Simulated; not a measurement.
{"formula": "Zn2MoO4(TeO3)", "space_group": "P2_1", "property": "relaxed structure and ground state", "method": {"name": "r²SCAN+D3", "program": "dft", "in_general": "The crystal is relaxed with density functional theory in a plane-wave PAW code, using r²SCAN+D3, with spin. That is r²SCAN, a meta-GGA functional, with the D3(BJ) correction for dispersion forces. DFT starts from a learned potential's guess (PET-MAD or PET-OMat) where that lies near the starting structure, and from the starting structure too where the guess goes far. A few collinear magnetic orders are tried wherever a moment survives, and the relaxation keeps the starting symmetry unless such an order lowers it. All this is at 0 K, for perfectly ordered crystals, without zero-point energy, spin–orbit coupling or a Hubbard U. D3 adds an attraction between pairs of atoms, whose strength goes by their elements and their numbers of neighbours. It is used with Becke–Johnson damping and without its three-body term. D4 has one, but its pair terms differ too, since they depend on charges and have other fitted numbers. In the binding between layers, chains or molecules, that difference outweighed the triples in about half of 38 crystals that we compared. For some elements the pairs' strength can change abruptly with the number of neighbours, which put steps of up to 75 meV per atom in the energies of their measured crystals as we scaled the cells. Such steps turned up with Cr, Mn, Fe, Co, Ni, Ge, Mo, Tc, Ru, Pd, In, Sn, W, Re, Tl and Pb, though seldom with some of them."}, "notes": ["The dispersion term of r²SCAN+D3 can change abruptly with an atom's number of neighbours. As we scaled measured crystals' cells, this put steps of up to 13 meV per atom in the energies of some with Mo. We didn't check this crystal or its elements' references for such a step. One could make its cell and energy wrong."], "caution": "Some of these results are doubtful; see the notes after them.", "structure": {"cell": {"a": 5.152, "b": 8.296, "c": 7.212, "beta": 98.99}, "sites": [["Zn", "2a", 0.0209, 0, 0.2617], ["Zn", "2a", 0.4509, 0.1811, 0.9898], ["Mo", "2a", 0.4266, 0.6725, 0.4858], ["Te", "2a", 0.0162, 0.8953, 0.8538], ["O", "2a", 0.1881, 0.3504, 0.9564], ["O", "2a", 0.2062, 0.7004, 0.8624], ["O", "2a", 0.2327, 0.5156, 0.5545], ["O", "2a", 0.2401, 0.8506, 0.452], ["O", "2a", 0.2563, 0.9897, 0.0499], ["O", "2a", 0.2834, 0.199, 0.3437], ["O", "2a", 0.4916, 0.1142, 0.7338]], "relaxed_in": "r²SCAN+D3", "starting_structure": "a measured one from the Crystallography Open Database", "before_relaxation": {"space_group": "P2_1", "cell": {"a": 5.178, "b": 8.409, "c": 7.241, "beta": 99.35}, "sites": [["Zn", "2a", 0.022, 0, 0.2605], ["Zn", "2a", 0.4488, 0.1796, 0.9894], ["Mo", "2a", 0.4222, 0.6718, 0.4842], ["Te", "2a", 0.0161, 0.8909, 0.855], ["O", "2a", 0.1885, 0.3497, 0.9567], ["O", "2a", 0.2038, 0.6986, 0.8655], ["O", "2a", 0.2233, 0.5185, 0.551], ["O", "2a", 0.2439, 0.848, 0.4499], ["O", "2a", 0.2551, 0.9883, 0.0461], ["O", "2a", 0.2916, 0.1963, 0.3427], ["O", "2a", 0.4939, 0.1125, 0.7319]]}}, "values": {"volume_Å3_per_atom": 13.84, "density_g_per_cm3": 5.09, "formation_energy_eV_per_atom": -1.702, "band_gap_eV": 3.76, "least_direct_gap_eV": 3.82, "magnetic_order": "none"}, "measured": ["Measured at 293 K: a = 5.178 Å, b = 8.409 Å, c = 7.241 Å and β = 99.35° (Nguyen et al., Inorganic Chemistry, 2011; COD 4325287). The relaxed volume is 2.1% smaller. In the measured cell, the relaxed fractional coordinates put every atom within 0.07 Å of its measured place."], "notes_on_the_results": {"notes": ["Relaxed Zn₂MoO₄(TeO₃): space group P2_1, 22 atoms in the primitive cell, 13.84 Å³ per atom, 5.09 g/cm³", "Neighbours: Zn1 has 6 O at 2.01 to 2.16 Å [ZnO₆ octahedron, angles 74 to 107°]. Zn2 has 4 O at 1.92 to 1.97 Å [ZnO₄ tetrahedron, angles 96 to 125°]. Mo has 4 O (2 at 1.76, 1 at 1.77 and 1 at 1.79 Å) [MoO₄ tetrahedron]. Te has 3 O (2 at 1.89 and 1 at 1.90 Å) [TeO₃ trigonal pyramid]. O1, O2 and O5 have 1 Te at 1.89 to 1.90 Å and 2 Zn at 1.92 to 2.16 Å. O3, O4, O6 and O7 have 1 Mo at 1.76 to 1.79 Å and 1 Zn at 1.97 to 2.16 Å (Mo–O–Zn 121 to 147°). The shortest Zn–Mo distance is 3.44 Å and Zn–Zn 3.52 Å.", "Formation energy: −1.702 eV per atom, from hcp Zn (space group P6_3/mmc), bcc Mo (space group Im-3m), trigonal Te (space group P3_121) and O₂ molecules.", "D3's coefficients for Mo aren't steady in this crystal. As its lengths go from 85% to 102%, their change moves D3's energy by 12.1 meV per atom, by the program s-dftd3. In our tests of HSE06+D3, crystals in which it moved by over 8 meV per atom typically came out 2% larger in volume than in r²SCAN+rVV10, and others 3% smaller. So this cell and its energy may be false.", "Magnetism: no moments survive from a start with parallel spins.", "Band gap (r²SCAN+D3): 3.76 eV, indirect, from a point near k = (0, 0.33, 0) to Γ. At their nearest, the two edges' k-points lie 0.25 Å⁻¹ apart. The least direct gap is 3.82 eV, at a point near k = (0, 0.2, 0). Here k is in the reciprocal axes of the conventional cell."], "on_the_method": {"caveats": ["D3's coefficients for Mo aren't steady in this crystal. As its lengths go from 85% to 102%, their change moves D3's energy by 12.1 meV per atom, by the program s-dftd3. In our tests of HSE06+D3, crystals in which it moved by over 8 meV per atom typically came out 2% larger in volume than in r²SCAN+rVV10, and others 3% smaller. So this cell and its energy may be false.", "D3's coefficients change steeply with this crystal's size, which may have given it a false cell, energy, modulus or magnetic order."]}}, "run_times": {"this_calculation": ["The learned potential PET-MAD, first guess at the structure, which DFT may not use (22 atoms): 12 s on 4 vCPUs (AMD EPYC).", "r²SCAN+D3 single point (22 atoms, 36 k-points, spin-polarised): 90 s on 4 vCPUs (Intel Xeon).", "r²SCAN+D3 single point (22 atoms, 126 k-points): 32 s on 16 vCPUs (Intel Xeon).", "r²SCAN+D3 relaxation (22 atoms, 36 k-points, 7 steps): 23 s on 16 vCPUs (Intel Xeon).", "r²SCAN+D3 single point with band energies (22 atoms, 36 k-points, bands at 95 k-points): 14 s on 16 vCPUs (AMD EPYC).", "r²SCAN+D3 single point with band energies, 2 runs (22 atoms, 36 k-points): 48 s (bands at 8 k-points) and 52 s (bands at 15 k-points) on 4 vCPUs (Intel Xeon).", "s-dftd3, D3 dispersion energies at several volumes (22 atoms): 1 s on 4 vCPUs (AMD EPYC).", "Together these used 32 vCPU-minutes."]}}